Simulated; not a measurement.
{"material": "amorphous Zr₁O₁.₇₁N₀.₁₉ on SiGe₃", "family": "amorphous insulators on silicon, germanium and other cubic channels", "design": {"channel": "SiGe3", "host": "Zr", "guest": null, "share": 0.1, "nitrogen": 0.1}, "what": "one periodic stack of amorphous Zr₁O₁.₇₁N₀.₁₉ and SiGe₃(001), with two interfaces", "formula": "Zr42Ge64N10O85Si24", "method": "A stack is periodic, with two abrupt interfaces on SiGe₃(001), and has no native oxide, interlayer, hydrogen or fixed charge. The insulator has just enough extra anions to take the electrons of the faces' cut bonds. The channel is an unstrained, ordered cell of eight atoms, and not a random alloy. The insulator was melted and quenched between the faces by the learned potential PET-MAD, with every mass set to 25 u, under restraints that keep the channel whole, its back bonds free of anions, the anions apart and the film unpolarised. Then r²SCAN relaxed it for up to about eight steps at one k-point, with the channel's inner planes held, and lined up the two sides by the potentials at their atoms. The insulator's edges are medians over 6 cells of the glass alone, which PET-MAD quenched and r²SCAN relaxed. They are from PBE0 with 1/ε∞ of exact exchange, in one snapshot of PET-MAD's zero-point and 300 K vibrations. The channel's edges are HSE06's at r²SCAN's lattice, with the valence edge raised as spin–orbit coupling raises r²SCAN's. The code is our DFT code, but for the channel's lattice and spin–orbit shift and the glass's ε∞, which are VASP's.", "check_against_measurements": {"summary": "This method failed its check, against internal photoemission from one group on 12 channels and photoemission from seven groups on silicon. Between channels, a change in the insulator's conduction edge over the channel's valence edge was 0.68 eV off (root mean square), where 0.5 was allowed and predicting no change gives 0.70. A change of insulator was 0.69 eV off for electrons, against 0.64, and 0.87 for holes, against 0.92. Without silica, both were about twice as far off as predicting no change. Against internal photoemission, the conduction edges of insulators other than silica lay 0.5 eV too low on silicon, on average, and 0.5 eV too high on germanium. Barriers for holes were 0.7 eV too high on average, and Al₂O₃'s and HfO₂'s on silicon 0.9 to 2.3 eV too high. Nine of the alloy channels weren't compared, SiGe among them. The channel's gap, which the barrier for electrons subtracts, is unchecked, as are the density, the permittivity and the bonds.", "properties": {}}, "caveats": ["The potential feels no long-range field, and it sets where the ions near the interface end up, and so the interface's dipole. Melting eight pairs again in r²SCAN moved their mean barriers by up to 0.7 eV, and the standard errors leave that out.", "A stack has a gap if r²SCAN gives it over 0.3 eV at its one k-point. The others are averaged in, and the mean is unsound if they are the majority.", "By our own rule, a cell is partly crystallised if its cations' strongest Bragg peak is over half a perfect crystal's. Glassy ones have 0.15 to 0.4 of it, and some lie between.", "The hybrid's gaps of these glasses can miss those of real films by about 2 eV either way. Silica's is 9.9 eV against a measured 8.9 (Afanas'ev and Stesmans, 2000)."], "this_stack": {"electron_barrier_ev": 1.382, "hole_barrier_ev": 2.539, "r2scan_gap_at_one_k_point_ev": 1.048}, "mean_of_all_stacks": {"electron_barrier_ev": 1.486, "hole_barrier_ev": 2.434, "percent_with_a_gap": 100.0}, "partly_crystallised": false, "strongest_bragg_peak_of_the_cations": 0.28, "mean_atom_of_the_channel_faces": {"bonds_to_insulator_anions": 2.062, "bonds_to_insulator_cations": 0.0, "bonds_along_the_face": 0.0, "share_with_under_four_bonds": 0.0}, "largest_force_left_ev_angstrom": 0.283, "quench_ps": 13.8, "structure_from_learned_potential": {"lattice_angstrom": [[11.229, 0.0, 0.0], [0.0, 11.229, 0.0], [0.0, 0.0, 29.955]], "sites_fractional": [["Ge", 0.0324, 0.0208, 0.4719], ["Ge", 0.2225, 0.2509, 0.4715], ["Ge", 0.9433, 0.4466, 0.4753], ["Ge", 0.2115, 0.7246, 0.4684], ["Ge", 0.548, 0.0328, 0.4729], ["Ge", 0.7466, 0.2499, 0.4485], ["Ge", 0.4985, 0.5259, 0.4716], ["Ge", 0.7115, 0.7334, 0.4645], ["Ge", 0.377, 0.1276, 0.4295], ["Ge", 0.3635, 0.6265, 0.4212], ["Ge", 0.883, 0.1088, 0.4178], ["Ge", 0.8649, 0.6166, 0.4258], ["Si", 0.1089, 0.3795, 0.4234], ["Si", 0.1286, 0.8814, 0.4219], ["Si", 0.6067, 0.3866, 0.4189], ["Si", 0.6183, 0.8806, 0.4187], ["Si", 0.2557, 0.0014, 0.3777], ["Si", 0.2417, 0.4962, 0.3767], ["Si", 0.7483, 0.9935, 0.3738], ["Si", 0.7443, 0.4987, 0.3754], ["Ge", 0.0017, 0.2483, 0.3744], ["Ge", 0.9983, 0.749, 0.3783], ["Ge", 0.4933, 0.2491, 0.376], ["Ge", 0.4934, 0.7521, 0.3749], ["Ge", 0.1264, 0.1236, 0.328], ["Ge", 0.3736, 0.3764, 0.328], ["Ge", 0.1264, 0.6236, 0.328], ["Ge", 0.3736, 0.8764, 0.328], ["Ge", 0.6264, 0.1236, 0.328], ["Ge", 0.8736, 0.3764, 0.328], ["Ge", 0.6264, 0.6236, 0.328], ["Ge", 0.8736, 0.8764, 0.328], ["Ge", 0.0014, 0.9986, 0.2801], ["Ge", 0.2486, 0.2514, 0.2801], ["Ge", 0.0014, 0.4986, 0.2801], ["Ge", 0.2486, 0.7514, 0.2801], ["Ge", 0.5014, 0.9986, 0.2801], ["Ge", 0.7486, 0.2514, 0.2801], ["Ge", 0.5014, 0.4986, 0.2801], ["Ge", 0.7486, 0.7514, 0.2801], ["Ge", 0.3736, 0.1236, 0.2332], ["Ge", 0.3736, 0.6236, 0.2332], ["Ge", 0.8736, 0.1236, 0.2332], ["Ge", 0.8736, 0.6236, 0.2332], ["Si", 0.1264, 0.3764, 0.2332], ["Si", 0.1264, 0.8764, 0.2332], ["Si", 0.6264, 0.3764, 0.2332], ["Si", 0.6264, 0.8764, 0.2332], ["Si", 0.2486, 0.9986, 0.1874], ["Si", 0.2486, 0.4986, 0.1874], ["Si", 0.7486, 0.9986, 0.1874], ["Si", 0.7486, 0.4986, 0.1874], ["Ge", 0.0014, 0.2514, 0.1874], ["Ge", 0.0014, 0.7514, 0.1874], ["Ge", 0.5014, 0.2514, 0.1874], ["Ge", 0.5014, 0.7514, 0.1874], ["Ge", 0.1264, 0.1236, 0.1406], ["Ge", 0.3736, 0.3764, 0.1406], ["Ge", 0.1264, 0.6236, 0.1406], ["Ge", 0.3736, 0.8764, 0.1406], ["Ge", 0.6264, 0.1236, 0.1406], ["Ge", 0.8736, 0.3764, 0.1406], ["Ge", 0.6264, 0.6236, 0.1406], ["Ge", 0.8736, 0.8764, 0.1406], ["Ge", 0.0005, 0.0056, 0.0913], ["Ge", 0.2474, 0.2533, 0.0913], ["Ge", 0.0067, 0.4987, 0.0942], ["Ge", 0.2472, 0.7511, 0.0885], ["Ge", 0.5035, 0.0026, 0.094], ["Ge", 0.7418, 0.2541, 0.0901], ["Ge", 0.5038, 0.5001, 0.0909], ["Ge", 0.7502, 0.7494, 0.0933], ["Ge", 0.385, 0.1338, 0.0463], ["Ge", 0.3792, 0.6183, 0.042], ["Ge", 0.8653, 0.124, 0.0441], ["Ge", 0.8799, 0.6198, 0.0481], ["Si", 0.1294, 0.3863, 0.0453], ["Si", 0.1299, 0.8934, 0.0416], ["Si", 0.624, 0.3841, 0.0393], ["Si", 0.6408, 0.8906, 0.0506], ["Si", 0.2961, 0.9888, 0.9995], ["Si", 0.2656, 0.4832, 0.9946], ["Si", 0.7674, 0.9806, 0.9916], ["Si", 0.7811, 0.4842, 0.9991], ["Ge", 0.9866, 0.2729, 0.0022], ["Ge", 0.9732, 0.7789, 0.0024], ["Ge", 0.4787, 0.275, 0.9891], ["Ge", 0.5036, 0.7776, 0.0065], ["O", 0.1876, 0.4278, 0.7977], ["Zr", 0.4097, 0.8534, 0.6553], ["N", 0.0729, 0.3492, 0.6369], ["O", 0.5127, 0.2654, 0.6716], ["O", 0.2943, 0.4337, 0.6855], ["O", 0.5346, 0.0008, 0.5291], ["Zr", 0.0442, 0.2854, 0.7051], ["Zr", 0.7054, 0.2079, 0.5564], ["O", 0.8381, 0.9738, 0.7563], ["O", 0.3886, 0.1854, 0.7599], ["O", 0.7552, 0.3445, 0.7372], ["O", 0.9842, 0.5662, 0.6143], ["O", 0.7724, 0.023, 0.5691], ["O", 0.6336, 0.6034, 0.4822], ["Zr", 0.7796, 0.9647, 0.8272], ["O", 0.7578, 0.5648, 0.9542], ["Zr", 0.3824, 0.6721, 0.5658], ["O", 0.0593, 0.6279, 0.84], ["O", 0.8904, 0.1244, 0.877], ["O", 0.7287, 0.3838, 0.5766], ["O", 0.1733, 0.8754, 0.7826], ["Zr", 0.4643, 0.6998, 0.8927], ["Zr", 0.8619, 0.0848, 0.6268], ["O", 0.514, 0.5374, 0.9133], ["N", 0.6758, 0.4645, 0.84], ["O", 0.6323, 0.7621, 0.8714], ["O", 0.4889, 0.6359, 0.8292], ["O", 0.8413, 0.5287, 0.7782], ["O", 0.5849, 0.501, 0.6943], ["O", 0.2269, 0.7442, 0.5292], ["O", 0.5344, 0.2605, 0.5493], ["O", 0.871, 0.3804, 0.9786], ["O", 0.1876, 0.1144, 0.7993], ["N", 0.075, 0.2282, 0.9558], ["Zr", 0.3274, 0.5487, 0.8202], ["O", 0.3494, 0.6866, 0.6835], ["Zr", 0.4026, 0.3654, 0.5614], ["O", 0.3881, 0.9762, 0.7929], ["O", 0.5703, 0.7563, 0.9518], ["O", 0.0118, 0.5165, 0.9169], ["Zr", 0.3384, 0.2471, 0.6721], ["O", 0.82, 0.7082, 0.6947], ["Zr", 0.8669, 0.8758, 0.5507], ["O", 0.8165, 0.8364, 0.9837], ["Zr", 0.7984, 0.1365, 0.7347], ["O", 0.7341, 0.3179, 0.9028], ["O", 0.2849, 0.8334, 0.6042], ["O", 0.2967, 0.2691, 0.6092], ["Zr", 0.705, 0.8477, 0.7319], ["O", 0.0484, 0.4621, 0.7188], ["O", 0.1135, 0.8358, 0.8717], ["O", 0.9716, 0.9204, 0.6231], ["O", 0.9741, 0.9771, 0.8288], ["N", 0.5209, 0.2257, 0.9325], ["Zr", 0.6259, 0.3796, 0.6381], ["O", 0.653, 0.6701, 0.7537], ["O", 0.3908, 0.8828, 0.9869], ["Zr", 0.2554, 0.9589, 0.8446], ["Zr", 0.4161, 0.536, 0.7174], ["Zr", 0.7453, 0.7409, 0.923], ["O", 0.5282, 0.9638, 0.6172], ["O", 0.2583, 0.8998, 0.6992], ["Zr", 0.7724, 0.3488, 0.8037], ["O", 0.2133, 0.5789, 0.9597], ["O", 0.6678, 0.1458, 0.4851], ["Zr", 0.9207, 0.7366, 0.6393], ["Zr", 0.9853, 0.9656, 0.9043], ["O", 0.8687, 0.0393, 0.9547], ["Zr", 0.0913, 0.607, 0.5498], ["Zr", 0.8982, 0.4016, 0.6001], ["Zr", 0.1315, 0.9048, 0.5803], ["O", 0.9672, 0.2267, 0.768], ["O", 0.412, 0.4376, 0.7728], ["Zr", 0.1423, 0.5167, 0.6536], ["O", 0.1548, 0.0728, 0.5985], ["Zr", 0.5453, 0.3806, 0.8827], ["O", 0.3019, 0.6405, 0.7625], ["Zr", 0.1191, 0.2322, 0.5794], ["Zr", 0.2795, 0.0394, 0.7436], ["Zr", 0.0297, 0.1776, 0.8317], ["Zr", 0.5395, 0.0964, 0.7957], ["Zr", 0.8543, 0.4639, 0.898], ["O", 0.4766, 0.7696, 0.5258], ["N", 0.0254, 0.9447, 0.5241], ["O", 0.0974, 0.6155, 0.4811], ["O", 0.9308, 0.378, 0.8386], ["Zr", 0.5801, 0.0803, 0.666], ["N", 0.9267, 0.2222, 0.5824], ["O", 0.7483, 0.1587, 0.8026], ["O", 0.8196, 0.6318, 0.8764], ["N", 0.7353, 0.8203, 0.5134], ["O", 0.7802, 0.7811, 0.6029], ["O", 0.3346, 0.3635, 0.9727], ["Zr", 0.1188, 0.6528, 0.9073], ["O", 0.2956, 0.0632, 0.9526], ["O", 0.8345, 0.3283, 0.4894], ["O", 0.2882, 0.6505, 0.8767], ["O", 0.367, 0.4013, 0.8616], ["O", 0.5015, 0.7371, 0.6104], ["O", 0.047, 0.6831, 0.7593], ["O", 0.2247, 0.5571, 0.592], ["O", 0.5174, 0.257, 0.8272], ["O", 0.3902, 0.0689, 0.6805], ["O", 0.9141, 0.1813, 0.6823], ["O", 0.1598, 0.2756, 0.86], ["Zr", 0.4766, 0.0436, 0.9093], ["O", 0.8287, 0.7851, 0.8047], ["O", 0.1901, 0.1862, 0.7089], ["Zr", 0.7537, 0.5375, 0.717], ["O", 0.0181, 0.7817, 0.9446], ["Zr", 0.1984, 0.748, 0.7254], ["O", 0.5547, 0.8798, 0.6995], ["N", 0.6256, 0.0501, 0.8692], ["O", 0.9812, 0.4624, 0.5352], ["O", 0.3557, 0.1191, 0.8652], ["O", 0.1118, 0.1502, 0.493], ["O", 0.6498, 0.0245, 0.9623], ["Zr", 0.5924, 0.8561, 0.5647], ["Zr", 0.2134, 0.2118, 0.921], ["Zr", 0.0297, 0.5112, 0.788], ["O", 0.2363, 0.309, 0.528], ["O", 0.0953, 0.6927, 0.6718], ["O", 0.4834, 0.4547, 0.6108], ["O", 0.6339, 0.924, 0.7892], ["O", 0.3874, 0.8874, 0.8845], ["O", 0.1317, 0.0624, 0.885], ["N", 0.4129, 0.5178, 0.5228], ["N", 0.6917, 0.1899, 0.6251], ["Zr", 0.6883, 0.6432, 0.8211], ["O", 0.8324, 0.8784, 0.8887], ["O", 0.0107, 0.7525, 0.572], ["Zr", 0.0154, 0.796, 0.8116], ["Zr", 0.7332, 0.1418, 0.9142], ["Zr", 0.3213, 0.2757, 0.8146], ["O", 0.7954, 0.4554, 0.656], ["O", 0.6155, 0.1178, 0.7338], ["O", 0.7536, 0.0048, 0.6786]]}, "structure_after_r2scan": {"lattice_angstrom": [[11.229, 0.0, 0.0], [0.0, 11.229, 0.0], [0.0, 0.0, 29.955]], "sites_fractional": [["Ge", 0.0299, 0.0182, 0.4716], ["Ge", 0.2204, 0.2456, 0.4708], ["Ge", 0.9508, 0.447, 0.4715], ["Ge", 0.2091, 0.7236, 0.4671], ["Ge", 0.5518, 0.0311, 0.4742], ["Ge", 0.7484, 0.2514, 0.4475], ["Ge", 0.4993, 0.5244, 0.4716], ["Ge", 0.7127, 0.7301, 0.4634], ["Ge", 0.3793, 0.1271, 0.4308], ["Ge", 0.3648, 0.6267, 0.4218], ["Ge", 0.8824, 0.1094, 0.4174], ["Ge", 0.8661, 0.6157, 0.4255], ["Si", 0.113, 0.3756, 0.4225], ["Si", 0.1281, 0.8823, 0.4215], ["Si", 0.6066, 0.3855, 0.4195], ["Si", 0.6204, 0.8791, 0.4193], ["Si", 0.257, 0.0012, 0.3773], ["Si", 0.2434, 0.4974, 0.3762], ["Si", 0.748, 0.9931, 0.3735], ["Si", 0.7439, 0.4988, 0.3752], ["Ge", 0.0024, 0.2473, 0.3736], ["Ge", 0.9983, 0.7478, 0.3777], ["Ge", 0.494, 0.2487, 0.3757], ["Ge", 0.4936, 0.7529, 0.3747], ["Ge", 0.1264, 0.1236, 0.328], ["Ge", 0.3736, 0.3764, 0.328], ["Ge", 0.1264, 0.6236, 0.328], ["Ge", 0.3736, 0.8764, 0.328], ["Ge", 0.6264, 0.1236, 0.328], ["Ge", 0.8736, 0.3764, 0.328], ["Ge", 0.6264, 0.6236, 0.328], ["Ge", 0.8736, 0.8764, 0.328], ["Ge", 0.0014, 0.9986, 0.2801], ["Ge", 0.2486, 0.2514, 0.2801], ["Ge", 0.0014, 0.4986, 0.2801], ["Ge", 0.2486, 0.7514, 0.2801], ["Ge", 0.5014, 0.9986, 0.2801], ["Ge", 0.7486, 0.2514, 0.2801], ["Ge", 0.5014, 0.4986, 0.2801], ["Ge", 0.7486, 0.7514, 0.2801], ["Ge", 0.3736, 0.1236, 0.2332], ["Ge", 0.3736, 0.6236, 0.2332], ["Ge", 0.8736, 0.1236, 0.2332], ["Ge", 0.8736, 0.6236, 0.2332], ["Si", 0.1264, 0.3764, 0.2332], ["Si", 0.1264, 0.8764, 0.2332], ["Si", 0.6264, 0.3764, 0.2332], ["Si", 0.6264, 0.8764, 0.2332], ["Si", 0.2486, 0.9986, 0.1874], ["Si", 0.2486, 0.4986, 0.1874], ["Si", 0.7486, 0.9986, 0.1874], ["Si", 0.7486, 0.4986, 0.1874], ["Ge", 0.0014, 0.2514, 0.1874], ["Ge", 0.0014, 0.7514, 0.1874], ["Ge", 0.5014, 0.2514, 0.1874], ["Ge", 0.5014, 0.7514, 0.1874], ["Ge", 0.1264, 0.1236, 0.1406], ["Ge", 0.3736, 0.3764, 0.1406], ["Ge", 0.1264, 0.6236, 0.1406], ["Ge", 0.3736, 0.8764, 0.1406], ["Ge", 0.6264, 0.1236, 0.1406], ["Ge", 0.8736, 0.3764, 0.1406], ["Ge", 0.6264, 0.6236, 0.1406], ["Ge", 0.8736, 0.8764, 0.1406], ["Ge", 0.0022, 0.0026, 0.0912], ["Ge", 0.2492, 0.251, 0.0921], ["Ge", 0.0077, 0.4964, 0.0946], ["Ge", 0.2488, 0.7481, 0.0888], ["Ge", 0.5053, 0.9994, 0.094], ["Ge", 0.7445, 0.2496, 0.09], ["Ge", 0.5044, 0.4982, 0.0911], ["Ge", 0.7516, 0.747, 0.094], ["Ge", 0.3829, 0.1281, 0.0465], ["Ge", 0.3775, 0.6144, 0.0417], ["Ge", 0.8661, 0.1173, 0.0435], ["Ge", 0.8774, 0.6136, 0.0484], ["Si", 0.1294, 0.3808, 0.0461], ["Si", 0.1303, 0.8869, 0.0409], ["Si", 0.6232, 0.3777, 0.0396], ["Si", 0.6409, 0.8843, 0.05], ["Si", 0.2977, 0.9823, 0.9993], ["Si", 0.2653, 0.4755, 0.9958], ["Si", 0.7707, 0.9692, 0.9929], ["Si", 0.7821, 0.4747, 0.9999], ["Ge", 0.9899, 0.2649, 0.0035], ["Ge", 0.9754, 0.7668, 0.0026], ["Ge", 0.4767, 0.2663, 0.9896], ["Ge", 0.5041, 0.7704, 0.0068], ["O", 0.1872, 0.4082, 0.796], ["Zr", 0.4125, 0.8414, 0.6556], ["N", 0.0726, 0.3364, 0.6337], ["O", 0.5143, 0.2495, 0.6761], ["O", 0.2923, 0.42, 0.6839], ["O", 0.5508, 0.0108, 0.5325], ["Zr", 0.048, 0.2705, 0.7019], ["Zr", 0.6806, 0.1813, 0.5574], ["O", 0.8443, 0.9474, 0.7553], ["O", 0.3962, 0.1683, 0.7655], ["O", 0.7575, 0.3272, 0.7387], ["O", 0.984, 0.5532, 0.6122], ["O", 0.7686, 0.0035, 0.5703], ["O", 0.6352, 0.6002, 0.4812], ["Zr", 0.7842, 0.9464, 0.8276], ["O", 0.7583, 0.5504, 0.9538], ["Zr", 0.3834, 0.6765, 0.5633], ["O", 0.0608, 0.609, 0.8376], ["O", 0.896, 0.1049, 0.8799], ["O", 0.7218, 0.3583, 0.5772], ["O", 0.1763, 0.8575, 0.7825], ["Zr", 0.4656, 0.68, 0.8934], ["Zr", 0.8602, 0.0705, 0.6258], ["O", 0.5066, 0.5171, 0.9142], ["N", 0.688, 0.4573, 0.8469], ["O", 0.6343, 0.7418, 0.8726], ["O", 0.4936, 0.6146, 0.8295], ["O", 0.8404, 0.5145, 0.7795], ["O", 0.5906, 0.4868, 0.6953], ["O", 0.2257, 0.7432, 0.5283], ["O", 0.5209, 0.2524, 0.5444], ["O", 0.8733, 0.3716, 0.9811], ["O", 0.1867, 0.0967, 0.7984], ["N", 0.0748, 0.22, 0.9559], ["Zr", 0.336, 0.5292, 0.8188], ["O", 0.3554, 0.6736, 0.6839], ["Zr", 0.3993, 0.3642, 0.5611], ["O", 0.3904, 0.9553, 0.792], ["O", 0.5685, 0.7403, 0.9522], ["O", 0.0149, 0.4939, 0.9128], ["Zr", 0.3406, 0.2353, 0.6689], ["O", 0.8217, 0.6928, 0.6937], ["Zr", 0.8696, 0.8623, 0.5495], ["O", 0.8185, 0.8232, 0.9848], ["Zr", 0.8114, 0.1139, 0.7352], ["O", 0.7349, 0.3004, 0.907], ["O", 0.2863, 0.8229, 0.6047], ["O", 0.2961, 0.2556, 0.6065], ["Zr", 0.7075, 0.8297, 0.7323], ["O", 0.044, 0.4473, 0.717], ["O", 0.1152, 0.8166, 0.8711], ["O", 0.9734, 0.9079, 0.6224], ["O", 0.9775, 0.9606, 0.829], ["N", 0.5166, 0.2137, 0.9333], ["Zr", 0.6294, 0.3596, 0.6404], ["O", 0.6596, 0.6556, 0.7544], ["O", 0.396, 0.88, 0.9864], ["Zr", 0.2582, 0.9426, 0.8436], ["Zr", 0.4179, 0.5194, 0.7152], ["Zr", 0.749, 0.7271, 0.9241], ["O", 0.5293, 0.955, 0.6192], ["O", 0.2617, 0.8848, 0.6996], ["Zr", 0.7503, 0.3238, 0.8053], ["O", 0.2112, 0.5665, 0.9594], ["O", 0.6734, 0.1431, 0.4838], ["Zr", 0.9218, 0.7226, 0.6383], ["Zr", 0.9899, 0.9483, 0.9049], ["O", 0.8754, 0.0225, 0.9562], ["Zr", 0.0942, 0.5964, 0.5486], ["Zr", 0.8945, 0.3864, 0.596], ["Zr", 0.1338, 0.8931, 0.5787], ["O", 0.9816, 0.2057, 0.7636], ["O", 0.4146, 0.42, 0.7706], ["Zr", 0.1411, 0.5033, 0.6511], ["O", 0.1578, 0.0607, 0.5956], ["Zr", 0.5498, 0.363, 0.884], ["O", 0.3019, 0.6191, 0.7619], ["Zr", 0.1191, 0.2187, 0.5758], ["Zr", 0.2849, 0.0251, 0.7436], ["Zr", 0.0169, 0.161, 0.8295], ["Zr", 0.5428, 0.0794, 0.7999], ["Zr", 0.8515, 0.4467, 0.8964], ["O", 0.4769, 0.7809, 0.5256], ["N", 0.0248, 0.9344, 0.5224], ["O", 0.0999, 0.6105, 0.4802], ["O", 0.9197, 0.3441, 0.8377], ["Zr", 0.5816, 0.0652, 0.6709], ["N", 0.9277, 0.2066, 0.5821], ["O", 0.7828, 0.1322, 0.8041], ["O", 0.8293, 0.6221, 0.8781], ["N", 0.7344, 0.8134, 0.5132], ["O", 0.7819, 0.7673, 0.6021], ["O", 0.3353, 0.3564, 0.9746], ["Zr", 0.1181, 0.633, 0.9057], ["O", 0.2975, 0.0561, 0.9521], ["O", 0.8423, 0.333, 0.485], ["O", 0.2904, 0.6274, 0.8753], ["O", 0.3742, 0.3695, 0.8575], ["O", 0.5042, 0.7283, 0.6093], ["O", 0.0489, 0.6662, 0.7579], ["O", 0.2276, 0.5482, 0.5908], ["O", 0.5822, 0.2515, 0.8241], ["O", 0.3917, 0.0563, 0.682], ["O", 0.918, 0.1637, 0.681], ["O", 0.1501, 0.2564, 0.8584], ["Zr", 0.4786, 0.0308, 0.9099], ["O", 0.8339, 0.7677, 0.8065], ["O", 0.1995, 0.1782, 0.7088], ["Zr", 0.7592, 0.5222, 0.7171], ["O", 0.018, 0.7625, 0.9444], ["Zr", 0.2021, 0.7318, 0.7248], ["O", 0.5564, 0.8678, 0.7004], ["N", 0.6272, 0.0354, 0.8692], ["O", 0.9825, 0.4562, 0.5326], ["O", 0.3711, 0.1068, 0.8604], ["O", 0.1102, 0.1464, 0.4943], ["O", 0.6551, 0.0116, 0.9613], ["Zr", 0.5989, 0.8533, 0.5661], ["Zr", 0.2088, 0.199, 0.9201], ["Zr", 0.0267, 0.4951, 0.7857], ["O", 0.2353, 0.3091, 0.5263], ["O", 0.0986, 0.6788, 0.671], ["O", 0.4829, 0.4296, 0.6147], ["O", 0.6373, 0.9073, 0.7905], ["O", 0.3876, 0.8742, 0.8849], ["O", 0.139, 0.043, 0.8858], ["N", 0.4166, 0.5193, 0.5238], ["N", 0.6856, 0.1709, 0.6266], ["Zr", 0.6982, 0.6289, 0.8223], ["O", 0.832, 0.8668, 0.89], ["O", 0.0131, 0.7416, 0.5712], ["Zr", 0.02, 0.7789, 0.8108], ["Zr", 0.7403, 0.1242, 0.9148], ["Zr", 0.2988, 0.2599, 0.8115], ["O", 0.7989, 0.4372, 0.6552], ["O", 0.6262, 0.1021, 0.7386], ["O", 0.7575, 0.9902, 0.6792]]}, "definitions": "The barrier for holes is the channel's valence edge less the insulator's, and that for electrons is the insulator's conduction edge less the channel's. By our own rule, the glass's valence edge passes over one filled level for every 20 anions, which in oxides usually puts it 0.2 to 0.7 eV under the highest, and with nitrogen can put it further. Its conduction edge passes over up to as many empty levels that are spread over fewer than ten atoms.", "run_times": ["r²SCAN and HSE06 on the channel's crystal in our DFT code (8 atoms): 227 s on 16 vCPUs (AMD EPYC).", "melt, quench and vibrations of the glass with PET-MAD, 6 runs (99 atoms): 1,173 to 2,043 s each on 4 vCPUs (AMD EPYC, Intel Xeon).", "r²SCAN relaxation of the glass in our DFT code, 6 runs (99 atoms): 108 to 392 s each on 16 vCPUs (AMD EPYC).", "levels of the glass in our DFT code, once with HSE06 and twice with dielectric-dependent PBE0, 6 runs (99 atoms): 217 to 528 s each on 16 vCPUs (AMD EPYC, Intel Xeon).", "melt and quench of the insulator on the channel with PET-MAD, 10 runs (225 atoms): 585 to 3,110 s each on 16 vCPUs (AMD EPYC, Intel Xeon).", "r²SCAN relaxation of the stack in our DFT code, 10 runs (225 atoms): 145 to 624 s each on 16 vCPUs (AMD EPYC, Intel Xeon)."]}